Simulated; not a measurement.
{"fragment": "C", "formula": "C", "face": "NiSi₂(111)", "about": "Part of a network of reactions for the thermal atomic layer deposition of NiSi2 on itself. The slab was cut from the crystal at rev-vdW-DF2's lattice (a = 5.437 Å), and is 10.9 Å thick, with its lowest 50% of atoms held and Si outermost. In rev-vdW-DF2 it had the lowest surface energy of 18 endings of 9 low-index faces that aren't polar, each in its smallest cell, at chemical potentials midway between those of the film's equilibria with its two neighbouring solids. In rev-vdW-DF2's tests of this slab with Cl, CO and an adatom, a finer k-mesh than the energies' moved an energy of adsorption by up to 0.02 eV (2.5%), a wider cell (where the site was the same) by 0.009 eV (1.1%), and more held layers by 0.01 eV (1.2%), where the percentages are of those energies' mean size.", "method": "Plane-wave PAW DFT. rev-vdW-DF2 made the structures and vibrations, from starts that learned potentials proposed, and r²SCAN+rVV10, optB88-vdW and RPBE are single points on those structures. optB88-vdW is close kin to rev-vdW-DF2, so their agreement shows little, and RPBE has no dispersion, so it binds large fragments too weakly. A star marks what is adsorbed. Each fragment is alone in its cell on a clean face, where a film that grows is crowded and rough. Energies are electronic, with no zero-point energy unless they say so. The slab is Ni36Si72, with its lowest 54 atoms held, in a cell of 1.15 nm² by 25 Å, with a dipole correction. Its k-mesh is 2×2 shifted for structures and 3×3 shifted for energies, which are extrapolated from a Gaussian smearing of 0.2 eV. Each energy had a search for lower electronic states. rev-vdW-DF2's also tested for a magnet, and the other methods have spin only where it found one. Free molecules and solids were relaxed in rev-vdW-DF2 too, in cells and meshes of their own, and each method has one cutoff for them and the slab. Atoms count as bonded within 1.22 times the sum of their covalent radii plus 0.1 Å, and hollows of different stacking aren't told apart. Wavenumbers are with the slab held still, so by the reduced mass the stretch of a bond to one of its atoms is too low, by up to about half where that atom is much the lighter.", "search": "The learned potential PET-MAD relaxed 32 starts, which were made by docking it at random sites. Another learned potential relaxed 48 more starts. DFT relaxed 2 of the proposed structures.", "known_errors": ["Against 9 binding energies of H, O and small molecules on Ru, Rh and Ir, derived from measurements, the mean absolute error was 0.33 eV (29% of the mean size) in rev-vdW-DF2, 0.49 (43%) in r²SCAN+rVV10, 0.33 (29%) in optB88-vdW and 0.29 (25%) in RPBE. In rev-vdW-DF2, all of them were too strong. RPBE's error is mostly that of NH₃ and two alkanes, which it binds too weakly or not at all. In rev-vdW-DF2, 7 differences between them of over 0.2 eV (0.61 on average) were 25% off, and 100% had the right sign. So rev-vdW-DF2 missed our pass mark (0.2 eV and 25%, with differences under 50% off and 85% right in sign). Trends between faces are barely tested. No measured case had a halogen, a precursor or a large ligand, or was on Mo or a compound.", "A random 75 early fragments were searched again, about three times as hard and from another seed. In rev-vdW-DF2 that found a state over 0.1 eV lower (3% of a mean formation energy) in 6 of them, by at most 0.8 eV. The larger ones among them had had about 50 to 65 starts on PET-MAD, where later ones have 112."], "formation_energy_eV": {"reaction": "CH4(g) → C* + 2 H2(g)", "rev-vdW-DF2": 3.18, "r²SCAN+rVV10": 3.69, "optB88-vdW": 3.05, "RPBE": 3.34, "range": "0.64 eV, 19% of their mean size (0.64 eV without RPBE)", "signs": "agree"}, "in_rev-vdW-DF2": {"bonded": "C to 1 Ni and 3 Si", "bonds_to_the_slab_Å": {"C1–Si(s)": [1.96, 1.96, 1.97], "C1–Ni(s)": [2.03]}, "bader_charge_e": -1.91, "work_function_eV": {"clean": 4.74, "with_it": 4.9}, "d_band_centre_of_the_bonded_atoms_when_clean_eV": -2.67, "largest_move_of_a_slab_atom_Å": 0.49, "wavenumbers_cm-1": "494 501 504", "poses_and_their_eV_above_it_on_the_structures_mesh": [["C to 1 Ni and 3 Si", 0.0], ["C to 1 Ni and 3 Si", 0.55]], "structure_Å": "C1 0.00 0.00 0.81; Ni(s) 0.00 0.00 -1.22; Si(s) -1.62 -0.94 0.22; Si(s) 0.00 1.87 0.22; Si(s) 1.62 -0.94 0.21"}, "run_times": ["a search for a fragment's poses with the learned potential PET-MAD (109 atoms): 125 s on 16 vCPUs (AMD EPYC).", "relaxations with a learned potential, and not DFT (109 atoms): 4 s on one shared H100.", "rev-vdW-DF2 relaxation of a slab, 3 runs (108 to 109 atoms): 33 to 99 s each on 16 vCPUs (AMD EPYC).", "rev-vdW-DF2 single point on a slab, with a search for lower electronic states, 3 runs (108 to 109 atoms): 17 to 409 s each on 16 vCPUs (AMD EPYC).", "r²SCAN+rVV10 single point on a slab, with a search for lower electronic states, 2 runs (108 to 109 atoms): 141 to 204 s each on 16 vCPUs (AMD EPYC, Intel Xeon).", "optB88-vdW single point on a slab, with a search for lower electronic states, 2 runs (108 to 109 atoms): 29 to 96 s each on 16 vCPUs (AMD EPYC).", "RPBE single point on a slab, with a search for lower electronic states, 2 runs (108 to 109 atoms): 36 to 55 s each on 16 vCPUs (AMD EPYC).", "rev-vdW-DF2 force constants of an adsorbate by finite differences in the DFT code (109 atoms): 157 s on 16 vCPUs (AMD EPYC)."]}